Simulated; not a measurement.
{"formula": "Li2Mg6Pd", "space_group": "P-3m1", "property": "electric field gradients and quadrupole couplings", "method": {"name": "r²SCAN", "program": "our DFT code", "known_error": "In our tests on 74 crystals, 83 quadrupole couplings of various elements lay typically 10% from the measured ones, and within 25% four times in five, though small ones can be far off."}, "notes": ["The gradients are for atoms at rest. Vzz is the tensor's principal value of largest size. A coupling is the size of eQVzz/h, for the isotope's tabulated quadrupole moment Q (Stone, IAEA, INDC(NDS)-0833, 2021). A site's number counts its element's sites in the structure's order.", "The gradient at Pd is what is left of large parts that cancel. In our repeats of gradients over 0.3 × 10²¹ V/m² that passed our other checks, our DFT code's and VASP's sizes differed by over a quarter at 3 of 36 sites of Pd and 12 of 55 of Pt."], "caution": "Some of these results are doubtful; see the notes after them.", "structure": {"cell": {"a": 4.755, "c": 8.86}, "sites": [["Li", "2d", "1/3", "2/3", 0.2172], ["Mg", "2c", 0, 0, 0.3069], ["Mg", "2d", "1/3", "2/3", 0.5516], ["Mg", "2d", "1/3", "2/3", 0.9059], ["Pd", "1a", 0, 0, 0]], "relaxed_in": "r²SCAN", "starting_structure": "a calculated one from the Alexandria database"}, "values": {"sites": {"Li": {"Vzz_1e21_V_per_m2": 0.0}, "Mg1": {"Vzz_1e21_V_per_m2": -0.67, "asymmetry": 0.0, "Vzz_axis": "along c (towards a neighbouring Pd)", "isotope": "25Mg", "quadrupole_coupling_size_MHz": 3.24, "highest_NQR_line_MHz": 0.973}, "Mg2": {"Vzz_1e21_V_per_m2": 0.09, "asymmetry": 0.0, "Vzz_axis": "along c (along its bonds to Li and Mg)", "isotope": "25Mg", "quadrupole_coupling_size_MHz": 0.429, "highest_NQR_line_MHz": 0.129}, "Mg3": {"Vzz_1e21_V_per_m2": 0.83, "asymmetry": 0.0, "Vzz_axis": "along c (towards a neighbouring Li)", "isotope": "25Mg", "quadrupole_coupling_size_MHz": 3.98, "highest_NQR_line_MHz": 1.2}, "Pd": {"Vzz_1e21_V_per_m2": -0.23, "asymmetry": 0.0, "isotope": "105Pd", "quadrupole_coupling_size_MHz": 3.66, "highest_NQR_line_MHz": 1.1}}}, "ground_state": {"method": "r²SCAN", "program": "our DFT code", "energy_above_hull_meV_per_atom": 20, "magnetic_order": "none"}, "notes_on_the_results": {"notes": ["At Mg2, a coarser mesh of k-points changes the gradient by 28%.", "At Li, Vzz is under 0.005 in size, and is counted as zero.", "At Pd, a coarser mesh of k-points may change the gradient by up to a quarter, or by 0.04 × 10²¹ V/m² where it is small."]}, "run_times": {"this_property": ["Our DFT code, r²SCAN single point with electric field gradients, 2 runs (9 atoms): 4 s (1,344 k-points) and 15 s (2,890 k-points) on 16 vCPUs."]}}